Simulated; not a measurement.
{"material": "amorphous B₆₂N₂₄H₁₄ at 2.915 g/cm³", "family": "covalent amorphous films", "design": {"base": "B", "second": "H", "second_percent": 14, "third": "N", "third_percent": 24, "fourth": null, "fourth_percent": 0, "packing": 104}, "nominal_atomic_percent": {"B": 62.0, "H": 14.0, "N": 24.0}, "method": "One cell of this glass, which learned potentials quenched from the melt and DFT then relaxed. One cell's values scatter about the glass's. Springs hindered gas molecules from forming while it was hot, and where there is Si they also hinder any O from bonding to C or H. The density is an input. So fast a quench leaves far more dangling bonds than a real film has, and the composition may really crystallise or unmix. VASP then calculated the cells in r²SCAN+rVV10 at one k-point, without spin. A cell counts as relaxed if no force is over 0.15 eV/Å. A learned potential proposes how the ions follow a strain or a field, and directions in which it slides are pinned. That can leave one cell's modulus a fifth too high. The moduli are Voigt's averages, an upper bound. Neighbours are counted within 0.4 Å of the sum of their covalent radii but not across four-membered rings, and their means are over the atoms other than hydrogen. The mean bond length averages each kind of bond's median, and leaves out bonds to hydrogen. The formation energy is from the elements' crystals and molecules, whose runs had their own cutoff and k-meshes, with no correction. The electrons' responses are plain r²SCAN's. The spectrum is of independent electrons on a finer mesh, with the empty bands raised by HSE06's shift. The index is at 633 nm, from ε∞ in a finite field, with that spectrum's dispersion. A defect's absorption can pull a cell's index below √ε∞.", "check_against_measurements": {"summary": "Against measurements on deposited films, at their measured densities, this method's mean error, and its root-mean-square error in a change, were: Young's modulus 15% high and 31% (9 cases, and 4 with no value); index 31% high and 76% (10 cases, and 7 with no value); dielectric constant κ 4% low and 23% (13 cases, and 1 with no value). Over amorphous materials of all sorts, they were 1% high and 2% for 50 bond lengths, and 1% high and 13% for 53 coordination numbers. The index did no better than predicting no change. No formation energy or thermal conductivity was compared.", "properties": {"Young's modulus": {"bar": "missed, with an error in a change of 31%, against a bar of 22% and 143% for predicting no change", "least_change_taken_as_resolved": "37%"}, "dielectric constant κ": {"bar": "missed, with an error in a change of 23%, against a bar of 15% and 40% for predicting no change", "least_change_taken_as_resolved": "27%"}, "mean bond length": {"bar": "missed, with an error in a change of 2.7% among films, against a bar of 2% and 22% for predicting no change", "least_change_taken_as_resolved": "4%"}, "mean coordination number": {"bar": "missed, with an error in a change of 13% (15% among films), against a bar of 10% and 69% for predicting no change", "least_change_taken_as_resolved": "17%"}}, "failed": {"refractive index": "an error in a change of 76%, against a bar of 3.5% and 18% for predicting no change"}}, "atoms_in_the_cell": {"B": 67, "H": 15, "N": 26}, "density_g_per_cm3": 2.915, "youngs_modulus_gpa": 514.391, "mean_coordination": 4.946, "mean_bond_length_angstrom": 1.66, "formation_energy_ev_per_atom": -0.197, "pressure_gpa": 27.627, "bulk_modulus_gpa": 321.45, "shear_modulus_gpa": 208.543, "failures": [], "structure_from_the_learned_potential": {"cubic_cell_side_angstrom": 8.567, "positions_angstrom": {"B": [[6.559, 0.889, 6.221], [2.284, 6.421, 1.26], [7.412, 7.135, 1.515], [5.138, 0.108, 6.947], [0.803, 0.335, 6.081], [8.342, 7.16, 7.527], [0.067, 0.117, 4.363], [8.372, 1.026, 2.719], [3.793, 2.236, 1.858], [3.189, 2.409, 4.314], [7.717, 2.143, 1.528], [6.373, 4.475, 5.21], [2.442, 7.102, 3.685], [0.937, 2.854, 8.415], [1.846, 6.064, 7.991], [5.39, 3.166, 4.628], [5.643, 3.268, 0.926], [1.345, 1.855, 2.485], [0.648, 1.669, 4.007], [7.542, 3.339, 3.812], [0.123, 5.651, 3.199], [3.488, 7.751, 4.766], [4.397, 4.257, 3.008], [2.143, 5.883, 6.186], [3.327, 4.628, 5.693], [8.449, 5.012, 0.552], [2.606, 5.38, 3.251], [4.886, 5.583, 1.317], [2.165, 3.37, 6.776], [8.403, 2.545, 6.16], [5.074, 0.751, 5.329], [2.487, 0.459, 2.468], [2.205, 4.856, 0.621], [3.991, 0.011, 0.504], [1.18, 4.044, 4.709], [2.206, 7.548, 7.219], [3.727, 2.04, 8.197], [0.932, 3.512, 2.25], [5.605, 7.281, 3.639], [1.601, 7.48, 2.272], [6.523, 6.212, 6.475], [0.292, 0.332, 0.158], [5.876, 5.925, 4.482], [6.709, 8.17, 2.627], [8.566, 4.794, 6.831], [7.649, 8.432, 5.582], [4.993, 0.165, 2.723], [1.857, 8.555, 4.628], [3.77, 4.421, 0.411], [2.72, 8.561, 6.035], [7.3, 5.131, 4.046], [3.22, 6.071, 4.796], [6.403, 1.361, 2.65], [5.392, 6.905, 7.378], [0.782, 7.238, 3.832], [4.328, 5.828, 8.04], [7.105, 4.672, 2.387], [5.588, 7.182, 1.894], [8.512, 7.978, 2.601], [2.963, 4.831, 7.477], [4.663, 4.822, 4.627], [3.354, 5.268, 1.818], [8.497, 6.181, 4.942], [4.873, 7.08, 0.376], [3.133, 7.21, 0.083], [6.257, 3.466, 7.021], [1.014, 0.363, 1.647]], "H": [[6.407, 0.158, 7.232], [7.706, 1.985, 8.02], [4.26, 2.429, 6.124], [5.711, 6.566, 5.521], [4.532, 7.483, 6.631], [6.791, 7.839, 3.867], [0.663, 1.54, 6.323], [6.192, 3.617, 8.441], [5.976, 1.295, 0.582], [6.62, 1.674, 4.583], [6.726, 8.17, 8.495], [3.081, 1.06, 6.248], [5.07, 3.474, 6.978], [2.077, 1.319, 7.391], [7.526, 4.385, 0.2]], "N": [[1.297, 4.616, 3.301], [6.976, 4.732, 6.612], [4.189, 3.0, 0.609], [5.692, 4.407, 1.932], [7.019, 2.262, 6.615], [2.454, 3.426, 5.255], [0.628, 3.444, 7.071], [4.739, 8.406, 4.187], [7.731, 7.007, 6.065], [0.327, 5.82, 7.925], [6.394, 2.35, 3.817], [2.324, 2.203, 7.831], [2.202, 1.297, 3.816], [7.654, 7.851, 0.179], [7.993, 5.75, 1.791], [8.43, 1.832, 0.193], [3.822, 0.728, 1.845], [0.14, 2.896, 4.714], [4.448, 2.115, 5.177], [0.85, 8.246, 7.438], [0.822, 5.216, 5.635], [3.74, 2.929, 3.021], [7.97, 3.391, 2.342], [1.064, 3.98, 0.83], [6.258, 1.975, 1.297], [4.512, 0.89, 8.008]]}}, "structure_relaxed_by_dft": {"cubic_cell_side_angstrom": 8.567, "positions_angstrom": {"B": [[6.563, 0.879, 6.281], [2.287, 6.474, 1.247], [7.431, 7.122, 1.452], [5.158, 0.095, 6.988], [0.576, 0.414, 6.093], [8.373, 7.168, 7.481], [0.05, 0.155, 4.382], [8.355, 1.039, 2.721], [3.805, 2.26, 1.883], [3.17, 2.417, 4.328], [7.703, 2.195, 1.505], [6.406, 4.46, 5.212], [2.418, 7.156, 3.65], [0.916, 2.886, 8.432], [1.85, 6.089, 7.97], [5.382, 3.122, 4.741], [5.643, 3.332, 0.948], [1.311, 1.882, 2.498], [0.649, 1.686, 4.022], [7.542, 3.334, 3.832], [0.129, 5.664, 3.191], [3.562, 7.727, 4.691], [4.36, 4.277, 3.02], [2.131, 5.906, 6.176], [3.324, 4.616, 5.706], [8.435, 5.012, 0.53], [2.654, 5.32, 3.258], [4.886, 5.614, 1.356], [2.151, 3.36, 6.801], [8.424, 2.526, 6.156], [4.751, 0.586, 5.369], [2.488, 0.427, 2.525], [2.201, 4.89, 0.591], [3.999, 0.045, 0.511], [1.179, 4.05, 4.711], [2.261, 7.565, 7.192], [3.753, 2.09, 8.22], [0.926, 3.534, 2.254], [5.684, 7.238, 3.606], [1.573, 7.507, 2.248], [6.561, 6.219, 6.464], [0.319, 0.362, 0.134], [5.88, 5.884, 4.459], [6.779, 8.15, 2.58], [8.566, 4.802, 6.828], [7.589, 8.44, 5.559], [5.008, 0.16, 2.649], [1.849, 0.014, 4.704], [3.788, 4.462, 0.427], [3.005, 8.494, 6.058], [7.312, 5.107, 4.054], [3.262, 6.067, 4.753], [6.431, 1.386, 2.665], [5.401, 6.996, 7.296], [0.775, 7.253, 3.828], [4.301, 5.882, 8.003], [7.091, 4.712, 2.421], [5.594, 7.209, 1.833], [8.518, 8.002, 2.581], [2.945, 4.818, 7.494], [4.609, 4.826, 4.633], [3.342, 5.315, 1.806], [8.475, 6.156, 4.928], [4.923, 7.08, 0.322], [3.196, 7.214, 0.086], [6.222, 3.444, 6.688], [1.018, 0.404, 1.628]], "H": [[6.381, 0.265, 7.326], [7.677, 2.039, 8.019], [4.157, 2.344, 6.152], [5.805, 6.621, 5.453], [4.422, 6.428, 6.745], [6.847, 7.86, 3.858], [0.801, 1.601, 6.293], [6.124, 3.692, 8.506], [5.944, 1.375, 0.583], [6.676, 1.624, 4.589], [6.766, 8.197, 8.485], [2.953, 1.044, 6.317], [5.077, 3.443, 7.021], [2.061, 1.295, 7.518], [7.517, 4.365, 0.181]], "N": [[1.308, 4.62, 3.302], [6.992, 4.738, 6.605], [4.17, 3.038, 0.649], [5.666, 4.439, 1.99], [7.033, 2.241, 6.578], [2.446, 3.429, 5.265], [0.621, 3.453, 7.073], [4.778, 8.365, 4.095], [7.758, 7.001, 6.047], [0.314, 5.832, 7.91], [6.39, 2.318, 3.869], [2.336, 2.216, 7.851], [2.205, 1.302, 3.848], [7.689, 7.855, 0.136], [7.997, 5.761, 1.769], [8.402, 1.864, 0.185], [3.809, 0.759, 1.86], [0.145, 2.901, 4.718], [4.393, 2.068, 5.206], [0.902, 8.289, 7.381], [0.833, 5.234, 5.632], [3.721, 2.946, 3.042], [7.958, 3.408, 2.361], [1.061, 4.017, 0.83], [6.249, 2.023, 1.324], [4.525, 0.928, 8.056]]}}, "run_times": ["melt and quenches on learned NEPs in LAMMPS, and an anneal on PET-MAD-S 1.6, 6 runs (108 to 114 atoms): 5,564 to 6,328 s each on 4 vCPUs (AMD EPYC).", "r²SCAN+rVV10 relaxation in VASP, 6 runs (108 to 114 atoms): 324 to 921 s each on 16 vCPUs (AMD EPYC, Intel Xeon).", "r²SCAN response to a field in VASP, with no result: 1,345 s on 16 vCPUs (Intel Xeon).", "r²SCAN+rVV10 elastic constants in VASP, 6 runs (108 to 114 atoms): 587 to 1,777 s each on 16 vCPUs (AMD EPYC, Intel Xeon).", "HSE06 levels in VASP, 4 runs (108 to 114 atoms): 43 to 75 s each on 16 vCPUs (AMD EPYC, Intel Xeon).", "r²SCAN optical spectrum in VASP, 4 runs (108 to 114 atoms): 154 to 330 s each on 16 vCPUs (AMD EPYC, Intel Xeon).", "r²SCAN response to a field in VASP, 3 runs (108 to 114 atoms): 593 to 1,158 s each on 16 vCPUs (AMD EPYC, Intel Xeon).", "r²SCAN+rVV10 force constants in VASP, 3 runs (108 to 114 atoms): 539 to 1,166 s each on 16 vCPUs (AMD EPYC).", "a step, with no result: 2,542 s on 16 vCPUs (AMD EPYC)."]}